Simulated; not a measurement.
{"material": "amorphous SiO₂/largely crystalline HfO₂ with an oxide layer of 50% Hg and 50% La", "family": "dipole layers between amorphous silica and largely crystalline hafnia", "design": {"dopant": "La", "codopant": "Hg", "share": 50}, "added_cations_1e14_per_cm2": {"Hg": 3.63, "La": 3.63}, "method": "Learned potentials made this structure. NEP89 quenched the two films, and PET-MAD relaxed them, and then, with every mass set to 25 u, melted the middle of the stack at 5000 K, held it at 3200 K for 4.5 ps, cooled it to 1400 K in 9 ps and then to 100 K, and relaxed it. r²SCAN at 500 eV (PAW, Γ point, dipole correction) then relaxed it for up to 12 steps, towards 0.12 eV/Å. Atoms tagged 0 stayed where the potentials put them, and those tagged 2 moved as one body. The undoped stacks' and crystalline oxides' values were calculated beforehand in the DFT code, with the same PAW files. A threshold shift is the vacuum step of a blank, which is the same stack with a layer of HfO₂, less this stack's.", "check_against_measurements": "This method missed its check: for six elements, differences between mean shifts were 0.32 V off, where 0.25 was allowed and predicting no change gives 0.44. That supports a large change's direction, and not its size. The other quantities are unchecked. No measured shift was compared for Hg.", "limits": "There is no silicon channel, gate metal or fixed charge, and the layer was put at the interface by hand. The potentials have no explicit long-range electrostatics. PET-MAD's energies favour large dipoles more than r²SCAN's do, so it probably exaggerates differences between layers. The slab's free faces can set its gap. The melt's height is fixed by an assumed volume for each oxide, which the added thickness mostly repeats.", "note": "This is one small glass. Its step scatters from glass to glass by 0.6 to 1.2 V, depending on the layer, so only the mean of many is a prediction. A state's shares are as the DFT code divides it among the atoms, and another division would give other shares.", "zero_of_the_shifts": "The blank only adds HfO₂ to HfO₂, which should shift nothing, yet its vacuum step lies 0.26 ± 0.05 V from that of the stack with no layer, for an unknown cause. So the zero of these shifts is unsure by about that much, and those from the blank were mostly more negative than the measured ones.", "r2SCAN": {"vacuum_step_hafnia_less_silica_eV": -1.038, "slab_gap_eV": 0.544, "highest_filled_state_shares": {"O": 0.94, "Si": 0.06, "Hf": 0.0, "La": 0.0, "Hg": 0.0}, "lowest_empty_state_shares": {"O": 0.44, "Si": 0.02, "Hf": 0.01, "La": 0.01, "Hg": 0.51}, "threshold_shift_V": -0.607, "largest_force_left_eV_per_angstrom": 1.347, "dopants": {"Hg": {"effective_coordination_number": 2.2, "oxygen_bond_angstrom": 2.039, "share_of_its_oxygens_on_Si": 0.5, "share_of_its_oxygens_on_Hf": 0.38}, "La": {"effective_coordination_number": 4.74, "oxygen_bond_angstrom": 2.401, "share_of_its_oxygens_on_Si": 0.24, "share_of_its_oxygens_on_Hf": 0.65}}, "Si_O_Si_bridges": 45, "oxygens_on_one_Si": 6, "O_O_bonds": 0}, "structure_from_the_learned_potentials": {"cell_angstrom": [10.5, 10.5, 29.0], "elements": "O O O O O O Si Si Si O O O Si O Si Si Si Si O O O O O Si O O O Si O O Si O O O Si O O O Si O O Si O O O O O Si Si O Si O O O O O Si O O Si O Si O Si Si Si O O Si O O O O Hf Hf O Hf Hf O O Hf O O O Hf O O O O O O O Hf O Hf O O O O O Hf Hf O O O Hf Hf Hf O Hf O Hf O O O Hf O Hf O O O O O Hf O O O O O Hf O O Hf O Hf O O O Hf O O Hf Hf O O O O La Hg O Hg La O O O O Hg La O Hg O La", "tags": "110011000000110100011000011101011011011011000001000010111000010101010111122221121222212121222121212221222112111121121212212111122212111111112212111111111111111111", "positions_angstrom": [[0.987, 5.268, 11.639], [3.191, 4.842, 10.186], [2.245, 6.961, 5.809], [9.739, 0.756, 5.022], [7.568, 2.108, 14.705], [10.444, 1.211, 10.481], [4.377, 3.445, 6.59], [8.325, 4.834, 6.37], [2.793, 5.748, 6.737], [3.972, 4.904, 5.958], [1.731, 2.239, 8.66], [9.006, 8.667, 5.35], [3.596, 0.303, 11.371], [4.483, 9.656, 12.097], [6.05, 4.673, 8.598], [6.783, 2.001, 13.278], [5.438, 9.182, 6.426], [8.047, 7.608, 6.147], [8.058, 1.578, 6.793], [1.79, 2.84, 11.187], [3.279, 7.358, 10.649], [2.16, 9.079, 7.559], [0.265, 2.458, 6.599], [9.608, 6.411, 8.381], [4.755, 3.789, 8.15], [7.059, 4.059, 9.735], [6.692, 8.327, 12.501], [0.471, 10.278, 11.01], [3.973, 8.956, 5.751], [0.328, 9.254, 18.369], [6.451, 1.424, 6.671], [7.33, 2.628, 11.92], [3.32, 2.362, 14.855], [10.213, 9.863, 7.229], [10.051, 4.94, 10.849], [10.336, 3.742, 9.788], [1.187, 9.284, 5.152], [5.422, 6.008, 9.301], [3.859, 2.762, 13.392], [9.506, 5.06, 7.483], [9.586, 6.218, 9.972], [2.372, 4.325, 11.45], [5.422, 9.258, 8.069], [1.712, 4.614, 7.209], [3.032, 2.526, 6.476], [6.487, 8.022, 6.02], [5.645, 2.652, 5.958], [3.821, 6.282, 9.61], [9.346, 2.083, 5.933], [3.34, 6.514, 8.05], [2.411, 8.58, 6.024], [6.914, 4.845, 7.217], [6.439, 10.11, 10.399], [8.411, 7.38, 7.756], [0.531, 9.345, 9.699], [10.314, 9.486, 12.195], [0.806, 2.468, 9.972], [0.404, 7.352, 8.153], [8.251, 6.157, 5.434], [1.647, 2.975, 7.231], [6.047, 0.08, 5.867], [6.121, 9.707, 11.97], [5.942, 1.275, 8.203], [7.242, 4.2, 11.389], [10.173, 9.781, 5.608], [5.484, 0.005, 9.128], [8.738, 3.546, 5.449], [4.064, 0.433, 9.825], [0.667, 8.96, 8.173], [6.191, 5.096, 12.116], [2.054, 10.363, 11.492], [2.152, 9.898, 16.548], [5.335, 10.199, 16.401], [2.066, 4.322, 22.446], [9.063, 4.316, 22.452], [0.314, 0.181, 22.154], [0.319, 6.906, 23.547], [7.322, 7.89, 19.862], [5.553, 1.538, 20.048], [7.317, 5.431, 22.167], [9.107, 0.045, 18.512], [7.317, 0.182, 22.161], [5.568, 5.762, 23.978], [0.298, 2.903, 21.963], [3.815, 1.653, 23.547], [10.468, 6.671, 18.145], [2.064, 0.513, 23.964], [2.43, 8.179, 14.409], [5.563, 2.95, 23.931], [2.058, 9.29, 20.29], [2.074, 8.206, 23.91], [3.833, 8.155, 21.958], [0.31, 1.654, 23.546], [4.068, 6.626, 18.194], [3.824, 6.908, 23.546], [3.657, 4.04, 18.254], [9.07, 8.203, 23.924], [9.232, 9.979, 16.392], [2.07, 5.766, 23.97], [2.058, 2.952, 23.913], [5.57, 9.568, 22.442], [0.281, 7.898, 19.843], [9.066, 0.508, 23.972], [3.819, 0.182, 22.152], [5.574, 8.204, 23.922], [7.31, 2.613, 19.799], [5.553, 0.043, 18.617], [5.569, 4.317, 22.454], [3.844, 9.229, 18.399], [3.764, 2.726, 19.802], [2.06, 4.033, 20.328], [5.659, 5.334, 18.499], [5.561, 0.507, 23.97], [7.212, 1.294, 18.107], [2.049, 6.768, 19.816], [7.313, 1.654, 23.554], [2.07, 6.524, 16.611], [9.065, 9.567, 22.445], [0.333, 4.151, 18.314], [9.072, 5.76, 23.976], [3.823, 2.903, 21.965], [7.388, 6.51, 18.291], [3.821, 5.43, 22.162], [2.074, 0.038, 18.556], [5.563, 4.804, 16.56], [5.548, 4.066, 20.209], [9.101, 4.04, 20.347], [9.057, 2.951, 23.93], [7.311, 2.901, 21.969], [2.068, 9.572, 22.438], [9.103, 9.317, 20.265], [0.316, 5.428, 22.161], [3.872, 7.853, 19.863], [2.094, 1.529, 20.02], [0.381, 2.7, 19.771], [9.062, 1.547, 19.939], [5.617, 6.788, 20.138], [3.874, 1.325, 18.163], [2.079, 5.455, 18.267], [5.553, 9.313, 20.319], [0.313, 8.153, 21.961], [7.322, 6.908, 23.553], [9.046, 5.322, 18.773], [7.323, 8.152, 21.964], [0.363, 1.262, 18.21], [8.821, 4.632, 11.799], [5.451, 2.851, 13.752], [1.676, 7.803, 12.427], [7.273, 9.956, 15.893], [7.304, 9.297, 18.432], [1.532, 1.104, 15.309], [0.414, 8.085, 16.04], [6.578, 0.419, 12.982], [9.056, 6.742, 20.244], [3.824, 1.651, 12.221], [10.223, 7.279, 13.962], [8.484, 7.779, 13.162], [5.336, 2.723, 16.307], [3.194, 4.152, 12.837], [9.622, 1.713, 14.829], [7.441, 3.983, 18.348], [3.861, 8.178, 16.135]]}, "structure_after_r2SCAN": {"cell_angstrom": [10.5, 10.5, 29.0], "elements": "O O O O O O Si Si Si O O O Si O Si Si Si Si O O O O O Si O O O Si O O Si O O O Si O O O Si O O Si O O O O O Si Si O Si O O O O O Si O O Si O Si O Si Si Si O O Si O O O O Hf Hf O Hf Hf O O Hf O O O Hf O O O O O O O Hf O Hf O O O O O Hf Hf O O O Hf Hf Hf O Hf O Hf O O O Hf O Hf O O O O O Hf O O O O O Hf O O Hf O Hf O O O Hf O O Hf Hf O O O O La Hg O Hg La O O O O Hg La O Hg O La", "tags": "110011000000110100011000011101011011011011000001000010111000010101010111122221121222212121222121212221222112111121121212212111122212111111112212111111111111111111", "positions_angstrom": [[0.994, 5.284, 11.626], [3.158, 4.847, 10.159], [2.245, 6.961, 5.809], [9.739, 0.756, 5.022], [7.885, 1.76, 14.405], [10.402, 1.262, 10.344], [4.377, 3.445, 6.59], [8.325, 4.834, 6.37], [2.793, 5.748, 6.737], [3.972, 4.904, 5.958], [1.731, 2.239, 8.66], [9.006, 8.667, 5.35], [3.595, 0.321, 11.227], [4.426, 9.678, 12.036], [6.05, 4.673, 8.598], [6.995, 1.717, 13.05], [5.438, 9.182, 6.426], [8.047, 7.608, 6.147], [8.058, 1.578, 6.793], [1.725, 2.858, 11.223], [3.32, 7.366, 10.602], [2.16, 9.079, 7.559], [0.265, 2.458, 6.599], [9.608, 6.411, 8.381], [4.755, 3.789, 8.15], [7.111, 4.047, 9.675], [6.55, 8.066, 12.138], [0.47, 10.4, 10.958], [3.973, 8.956, 5.751], [0.198, 8.666, 17.912], [6.451, 1.424, 6.671], [7.444, 2.393, 11.679], [3.345, 2.223, 14.486], [10.213, 9.863, 7.229], [10.042, 4.959, 10.837], [10.367, 3.815, 9.726], [1.187, 9.284, 5.152], [5.44, 5.992, 9.33], [4.063, 2.724, 13.118], [9.506, 5.06, 7.483], [9.544, 6.244, 9.988], [2.381, 4.323, 11.443], [5.422, 9.258, 8.069], [1.712, 4.614, 7.209], [3.032, 2.526, 6.476], [6.487, 8.022, 6.02], [5.645, 2.652, 5.958], [3.838, 6.262, 9.584], [9.346, 2.083, 5.933], [3.34, 6.514, 8.05], [2.411, 8.58, 6.024], [6.914, 4.845, 7.217], [6.393, 10.1, 10.314], [8.411, 7.38, 7.756], [0.519, 9.32, 9.754], [10.236, 9.861, 12.286], [0.803, 2.531, 9.945], [0.404, 7.352, 8.153], [8.251, 6.157, 5.434], [1.647, 2.975, 7.231], [6.047, 0.08, 5.867], [6.057, 9.55, 11.817], [5.942, 1.275, 8.203], [7.277, 4.014, 11.33], [10.173, 9.781, 5.608], [5.442, 0.006, 9.064], [8.738, 3.546, 5.449], [3.965, 0.316, 9.669], [0.667, 8.96, 8.173], [6.159, 4.667, 12.166], [2.038, 10.452, 11.466], [1.855, 9.489, 16.043], [5.213, 9.265, 15.964], [1.95, 3.719, 22.018], [8.947, 3.713, 22.024], [0.198, -0.423, 21.726], [0.203, 6.302, 23.119], [7.217, 7.325, 19.448], [5.43, 0.9, 19.57], [7.201, 4.828, 21.739], [8.983, -0.511, 18.113], [7.201, -0.421, 21.733], [5.452, 5.159, 23.55], [0.182, 2.299, 21.535], [3.699, 1.049, 23.119], [10.28, 6.124, 17.673], [1.948, -0.091, 23.536], [2.434, 7.537, 14.179], [5.446, 2.347, 23.503], [1.948, 8.685, 19.852], [1.958, 7.602, 23.482], [3.717, 7.551, 21.53], [0.194, 1.051, 23.118], [3.876, 5.936, 17.932], [3.708, 6.304, 23.118], [3.704, 3.384, 17.849], [8.954, 7.6, 23.496], [9.167, 9.503, 15.826], [1.954, 5.162, 23.542], [1.941, 2.349, 23.485], [5.453, 8.964, 22.014], [0.145, 7.302, 19.413], [8.95, -0.096, 23.544], [3.702, -0.421, 21.724], [5.458, 7.601, 23.494], [7.163, 2.005, 19.409], [5.387, -0.619, 18.122], [5.452, 3.713, 22.027], [3.643, 8.534, 17.881], [3.673, 2.058, 19.39], [1.979, 3.416, 19.846], [5.531, 4.794, 18.267], [5.444, -0.096, 23.542], [7.057, 0.704, 17.629], [1.865, 6.15, 19.416], [7.197, 1.05, 23.126], [2.019, 5.729, 16.232], [8.949, 8.963, 22.017], [0.212, 3.566, 17.935], [8.956, 5.157, 23.548], [3.707, 2.3, 21.538], [7.266, 5.917, 17.942], [3.705, 4.826, 21.734], [1.929, -0.564, 18.156], [5.466, 4.647, 16.173], [5.474, 3.437, 19.852], [8.943, 3.418, 19.891], [8.94, 2.347, 23.502], [7.195, 2.297, 21.541], [1.951, 8.968, 22.01], [8.983, 8.73, 19.821], [0.199, 4.825, 21.733], [3.689, 7.286, 19.465], [1.967, 0.911, 19.594], [0.239, 2.097, 19.359], [8.904, 0.928, 19.514], [5.495, 6.221, 19.75], [3.715, 0.625, 17.725], [2.02, 4.727, 17.963], [5.411, 8.721, 19.823], [0.197, 7.55, 21.533], [7.205, 6.304, 23.125], [8.936, 4.763, 18.357], [7.207, 7.548, 21.536], [0.221, 0.682, 17.812], [8.837, 4.517, 11.777], [5.622, 2.509, 13.595], [1.765, 7.774, 12.196], [7.148, 9.323, 15.457], [7.24, 8.699, 17.957], [2.485, 0.64, 15.193], [0.453, 7.383, 15.686], [6.729, 0.123, 12.841], [8.957, 6.137, 19.84], [3.991, 1.742, 11.848], [10.154, 7.187, 13.488], [8.377, 7.559, 12.734], [5.815, 2.517, 16.027], [3.335, 4.143, 12.749], [9.749, 0.261, 14.257], [7.242, 3.378, 17.887], [4.007, 6.968, 15.747]]}, "run_times": ["melt and quench of 2 cells with the learned potential PET-MAD, 64 runs (162 atoms): 2,483 to 5,645 s each on 4 vCPUs (AMD EPYC, Intel Xeon).", "r²SCAN relaxation, 117 runs (162 atoms): 129 to 1,489 s each on 16 vCPUs (AMD EPYC, Intel Xeon).", "HSE06 single point, 3 runs (162 atoms): 426 to 849 s each on 16 vCPUs (AMD EPYC, Intel Xeon)."]}